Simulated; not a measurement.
{"formula": "NpTe3", "space_group": "Cmcm", "property": "altermagnetism and spin splitting", "method": {"name": "r²SCAN+rVV10", "program": "dft", "known_error": "Its classing of a given order agreed with a second analysis for all 137 antiferromagnets in our tests, so it is as sure as the calculated order and structure."}, "notes": ["These values belong to the calculated collinear order, which may well not be the real one, and another order would have others.", "The values leave out spin–orbit coupling.", "The remaining notes are on the crystal's structure and ground state.", "A partly filled 5f shell has several states in r²SCAN, and a calculation can end in one that is up to 0.1 eV per atom above the lowest, with another gap and another ranking of the magnetic orders. In our tests, r²SCAN's volumes for metals with moments on uranium, plutonium or americium ran from 6% too small to 15% too large.", "The moments on neptunium are the spins alone, without the orbital moment, which opposes the spin and is usually as large or larger. The real moments on neptunium, and their order, may be quite different, and in many such metals they vanish.", "DFT can miss strong correlation in the 5f bands of neptunium, so the real states at the Fermi level may be quite different.", "r²SCAN+rVV10 can give a metal moments that are too large, or that the real one lacks, and can choose the wrong order."], "caution": "The crystal's structure or ground state is in some doubt; see the notes after the results.", "structure": {"cell": {"a": 4.352, "b": 25.942, "c": 4.372}, "sites": [["Np", "4c", 0, 0.1695, 0.25], ["Te", "4c", 0, 0.2956, 0.25], ["Te", "4c", 0, 0.5718, 0.25], ["Te", "4c", 0, 0.9271, 0.25]], "relaxed_in": "r²SCAN+rVV10", "starting_structure": "a calculated one from the Materials Project"}, "values": {"is_altermagnet": false, "largest_spin_moment_within_a_sphere_μB": 3.81}, "ground_state": {"method": "r²SCAN+rVV10", "program": "dft", "energy_above_hull_meV_per_atom": 0, "magnetic_order": "antiferromagnetic", "kind_of_order_is_decided_in_this_method": false}, "notes_on_the_results": {"notes": ["In the calculated order, spins are opposed in all of the Np–Np pairs at 4.35 Å and in all at 4.37 Å. The real crystal's pattern can be another.", "It isn't an altermagnet, since a translation takes one spin's atoms to the other's, which makes the two spins' bands the same at every k-point. None of the orders that were searched is one.", "The remaining notes are on the crystal's structure and ground state.", "Spin–orbit coupling takes the ground state's density of states at the Fermi level from 0.28 to 0.36 per eV per atom.", "Its orders lie further apart than couplings of spins could put them, mostly by their fillings of the 5f orbitals, so the order is in doubt."]}}